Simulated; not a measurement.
{"formula": "CsBiN", "space_group": "C2/m", "property": "plasma frequency and Fermi velocity", "method": {"name": "r²SCAN+rVV10", "program": "The DFT code and BoltzTraP2 26.3.1", "known_error": "In our tests on 28 metals, its plasma frequencies missed the measured ones by 13% in the median and were mostly too high, most of all in the magnets Fe and FeSn, at 1.7 and 2.6 times the measured."}, "notes": ["BoltzTraP2 interpolated the bands from 5627 irreducible k-points. The sums over the Fermi surface are at 300 K, without spin–orbit coupling. The plasma frequency is Drude's, unscreened. All electrons are taken to have one mean free path λ, which isn't calculated. Correlations that make electrons heavier are left out."], "caution": "The crystal's structure or ground state is in some doubt; see the notes after the results.", "values": {"plasma_frequency_eV": 1.21, "rms_fermi_velocity_1e5_m_per_s": 2.32, "resistivity_times_mean_free_path_1e-16_ohm_m2": 91.7, "lowest_plasma_frequency_eV": 0.97, "highest_plasma_frequency_eV": 1.34, "resistivity_times_mean_free_path_along_best_axis_1e-16_ohm_m2": 67.7, "resistivity_times_mean_free_path_along_worst_axis_1e-16_ohm_m2": 145}, "structure": {"cell": {"a": 9.63, "b": 5.491, "c": 8.312, "beta": 109.54}, "sites": [["Cs", "4i", 0.0896, 0, 0.3085], ["Bi", "4i", 0.3274, 0, 0.9765], ["N", "4i", 0.4388, 0, 0.4675]], "relaxed_in": "r²SCAN+rVV10", "starting_structure": "a calculated one from the Alexandria database"}, "ground_state": {"method": "r²SCAN+rVV10", "program": "dft", "energy_above_hull_meV_per_atom": 29, "magnetic_order": "none"}, "notes_on_the_results": {"notes": ["The plasma frequency is 1.34 eV at 9° from the normal to the bc plane, 1.28 along b and 0.97 at 9° from c, with a root mean square of 1.21. On their own k-mesh, these sums have 0.36 states per eV and atom at the Fermi level.", "The resistivity times λ is 67.7 × 10⁻¹⁶ Ω m² along [101], 90.5 along b and 145 at 9° from [10−1], with a harmonic mean of 91.7.", "The remaining notes are on the crystal's structure and ground state.", "The crystal's relaxation moved far from the starting structure."]}, "run_times": {"this_property": ["r²SCAN+rVV10 single point with band energies, 10 runs (6 atoms, 240 k-points): from 9 s (bands at 320 k-points) to 63 s (bands at 2,813 k-points) on 16 vCPUs, summing to 3.9 min.", "BoltzTraP2, band interpolation and Boltzmann transport, 4 runs (6 atoms, 3 bands): from 5 s (115 irreducible k-points) to 20 s (2,046 irreducible k-points) on 4 vCPUs, summing to 35 s.", "BoltzTraP2, band interpolation and Boltzmann transport (6 atoms, 3 bands, 5,627 irreducible k-points): 75 s on 32 vCPUs (Intel Xeon).", "Together these used 1.8 vCPU-hours."]}}